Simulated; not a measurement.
{"reaction": "[LaMe3]2 → 2 LaMe3", "what": "Splitting the dimer of trimethyllanthanum, in the gas", "ligands": {"Me": "methyl"}, "about": "Each species is calculated as one uncharged molecule in vacuum, in its lowest form found, whatever its form in a real solid, liquid or vapour. Molecules are chosen to fill series, and some have never been made.", "series": ["Splitting the dimer of MMe3, in the gas", "Splitting the dimer of LaZ3, in the gas"], "method": {"program": "The DFT code, in Gaussian basis sets, with all electrons and scalar relativity (X2C).", "structures": "Shapes, conformers and spins were searched with the learned potential OrbMol-v2. The lowest few of each spin were then relaxed in PBE0-D3(BJ), which also gave the harmonic vibrations. That used x2c-TZVPPall on C and H, and the energies' basis on other atoms.", "energies": "Single points on those structures, each with a search for lower electronic states, in x2c-TZVPPall (quadruple zeta from K on) with added diffuse functions, and with no counterpoise correction. Open shells are unrestricted, and so is a singlet where that lowers it. Each species has the spin that is lowest in ωB97M-V, which is the main method. ωB97M(2) is a double hybrid.", "CCSD(T)": "On restricted Hartree–Fock orbitals, in x2c-TZVPPall, plus MP2's change on going to x2c-QZVPPall with added diffuse functions. Hf to Hg instead have cc-pwCVTZ-PP and cc-pwCVQZ-PP, with core potentials. The valence is correlated, with any shells just under it, and the rest is frozen. It isn't extrapolated to a complete basis.", "thermal_terms": "An ideal gas at 1 bar, of rigid rotors with PBE0-D3(BJ)'s unscaled harmonic vibrations. The entropy of modes under about 100 cm⁻¹ is damped by Grimme's formula. Only one conformer counts, so entropies and free energies of floppy molecules are rough. All the methods share these terms, and the spin–orbit shift.", "charges_and_bond_orders": "Intrinsic charges and spin populations come from the DFT code's own form of intrinsic atomic orbitals, and bond orders are Wiberg–Mayer indices in similar orbitals.", "spin_orbit_coupling": "Its shift is that of self-consistent two-component PBE0, in a triple-zeta basis with spin–orbit core potentials on heavy atoms. A light degenerate radical has its first-order lowering instead, and a free F, Cl or Br atom has its hydride's shift plus that lowering (an atom's from the DFT code's built-in PBE atom)."}, "check_against_measurements": "This reaction counts as unchecked, as the check had too few cases like it. On 20 measured enthalpies of splitting dimers (halides of Li, Na, K, Al, Ga, In, Sn and Fe, and Al2Me6), ωB97M-V is off by a mean of 5 kJ/mol (3.1%), and passes the marks that were set beforehand.", "check_of_the_search": "Of 139 random reactions that were searched again, with 2.5 times the effort and other random starts, 0 of 263 species and 2 of 32 saddles came out over 4 kJ/mol lower. The largest fall in a barrier was 41 kJ/mol (13%). The reaction enthalpies moved by a mean of 0.1 kJ/mol (0.04%). That leaves out 1 whose repeat hadn't ended.", "products_less_reactants": {"enthalpy_at_298_K_kJ_per_mol": {"ωB97M-V": 228.0, "PBE0-D3(BJ)": 220.9, "r²SCAN-D4": 223.0, "ωB97M(2)": 236.7, "CCSD(T)": 230.5}, "agreement": "The 5 values agree on its sign. They span 16 kJ/mol, or 7% of ωB97M-V's.", "its_parts_kJ_per_mol": {"ωB97M-V electronic energy": 239.2, "spin–orbit shift": -0.5, "PBE0-D3(BJ) zero-point energy": -14.3, "heating to 298 K": 3.6}, "PBE0-D3(BJ)_entropy_at_298_K_J_per_mol_K": 202, "ωB97M-V_Gibbs_energy_at_1_bar_kJ_per_mol": {"298 K": 168, "500 K": 128, "700 K": 88}, "D3(BJ)_dispersion's_part_of_PBE0's_value_kJ_per_mol": 27.0}, "ceilings_on_the_rate": {"method": "A rough ceiling, as no path was searched: the equilibrium constant, times the rate at which the two products would rejoin if every collision of hard spheres 5 Å across did so, and at most kT/h. A barrier to rejoining, a change of spin or the need to line up makes the real rate lower, perhaps by powers of ten. It's the forward rate alone, in the high-pressure limit, so a small molecule at a reactor's pressure can be far slower, and a surface far faster. The rates aren't checked against measurements, and an error of 10 kJ/mol changes one 8-fold at 300 °C. The methods share their entropies, whose error can be tenfold too, and isn't in the spread.", "200 °C": {"log10_of_the_rate_per_s": {"ωB97M-V": -5.4, "PBE0-D3(BJ)": -4.6, "r²SCAN-D4": -4.8, "ωB97M(2)": -6.3, "CCSD(T)": -5.6}, "spread_across_methods_in_powers_of_ten": 1.8, "in_ωB97M-V": {"set_by": "the products' parting", "ΔH_kJ_per_mol": 227, "log10_of_the_prefactor_of_exp(−ΔH/RT)_per_s": 19.7}}, "300 °C": {"log10_of_the_rate_per_s": {"ωB97M-V": -1.1, "PBE0-D3(BJ)": -0.4, "r²SCAN-D4": -0.6, "ωB97M(2)": -1.8, "CCSD(T)": -1.3}, "spread_across_methods_in_powers_of_ten": 1.4, "in_ωB97M-V": {"set_by": "the products' parting", "ΔH_kJ_per_mol": 226, "log10_of_the_prefactor_of_exp(−ΔH/RT)_per_s": 19.5}}, "400 °C": {"log10_of_the_rate_per_s": {"ωB97M-V": 2.0, "PBE0-D3(BJ)": 2.5, "r²SCAN-D4": 2.3, "ωB97M(2)": 1.3, "CCSD(T)": 1.8}, "spread_across_methods_in_powers_of_ten": 1.2, "in_ωB97M-V": {"set_by": "the products' parting", "ΔH_kJ_per_mol": 225, "log10_of_the_prefactor_of_exp(−ΔH/RT)_per_s": 19.4}}}, "species": [{"species": "[LaMe3]2", "name": "trimethyllanthanum dimer", "formula": "C6H18La2", "spin": "singlet", "starts_relaxed": {"by the learned potential": 56, "by DFT, until clearly higher": 4}, "in_PBE0-D3(BJ)": {"bonds_to_the_centre": [{"ligand": "Me", "count": 4, "binds": "bridging", "distances_Å": {"La–C": [2.623, 2.72]}, "sum_of_those_bonds'_orders": 0.91, "ligand's_intrinsic_charge_e": -0.34}, {"ligand": "Me", "count": 2, "distances_Å": {"La–C": 2.497}, "bond_order": 0.8, "relaxed_force_constant_N_per_m": 114, "ligand's_intrinsic_charge_e": -0.44}], "angles_degrees": {"C–La–C": [73, 112, 118, 121, 124]}, "distance_between_the_centres_Å": 2.871, "bond_order_between_the_centres": 0.34, "centre's_charge_e": {"intrinsic": 1.13, "Bader": 1.86}, "dipole_moment_D": 0.01, "highest_filled_level_eV": -5.75, "orbital_gap_eV": 4.81, "zero_point_energy_kJ_per_mol": 527.9, "entropy_at_298_K_J_per_mol_K": 611, "strongest_harmonic_infrared_bands_[cm⁻¹,km/mol]": [[368, 187], [370, 230], [383, 131], [516, 118], [3056, 222]], "atoms_Å": "La 0.000 0.000 0.000; C 2.256 -0.035 -1.519; H 2.660 -0.942 -1.989; H 2.752 0.010 -0.536; H 2.670 0.824 -2.067; C 0.019 -0.029 -5.369; H 0.879 0.509 -5.791; H 0.063 -1.049 -5.778; H -0.879 0.436 -5.798; C 0.043 2.243 -1.355; H -0.837 2.669 -0.852; H 0.931 2.638 -0.840; H 0.059 2.736 -2.339; La 0.010 -0.016 -2.871; C -0.033 -2.259 -1.336; H -0.039 -2.764 -2.314; H -0.926 -2.647 -0.825; H 0.842 -2.678 -0.820; C -0.009 0.011 2.497; H 0.770 -0.638 2.922; H 0.158 1.012 2.919; H -0.964 -0.344 2.911; C -2.246 0.036 -1.534; H -2.631 0.915 -2.071; H -2.747 0.079 -0.554; H -2.672 -0.852 -2.021"}}, {"species": "LaMe3", "name": "trimethyllanthanum", "formula": "C3H9La", "spin": "singlet", "starts_relaxed": {"by the learned potential": 16, "by DFT, until clearly higher": 1}, "in_PBE0-D3(BJ)": {"bonds_to_the_centre": [{"ligand": "Me", "count": 3, "distances_Å": {"La–C": 2.46}, "bond_order": 0.88, "relaxed_force_constant_N_per_m": 121, "ligand's_intrinsic_charge_e": -0.42}], "angles_degrees": {"C–La–C": [107]}, "centre's_charge_e": {"intrinsic": 1.25, "Bader": 1.88}, "dipole_moment_D": 4.67, "highest_filled_level_eV": -6.1, "orbital_gap_eV": 4.56, "zero_point_energy_kJ_per_mol": 256.8, "entropy_at_298_K_J_per_mol_K": 407, "strongest_harmonic_infrared_bands_[cm⁻¹,km/mol]": [[372, 163], [425, 178], [2980, 52], [3059, 101], [3072, 62]], "atoms_Å": "La 0.000 0.000 0.000; C 1.690 0.615 -1.678; H 1.444 1.568 -2.165; H 2.683 0.733 -1.225; H 1.797 -0.129 -2.481; C -1.655 1.818 0.066; H -1.423 2.596 -0.674; H -1.676 2.308 1.049; H -2.681 1.483 -0.141; C 1.124 -0.054 2.187; H 0.705 0.694 2.874; H 2.196 0.163 2.092; H 1.043 -1.027 2.694"}}], "notes_on_the_results": {"remarks": ["The dimer is bridged by 4 Me."]}, "run_times": ["search over shapes, conformers and spins, with the learned potential OrbMol-v2, 2 runs (13 to 26 atoms): 52 to 397 s each on 4 vCPUs (AMD EPYC).", "PBE0-D3(BJ) relaxations and vibrations, in the DFT code (26 atoms): 1,430 s on 16 vCPUs (Intel Xeon).", "single points in four functionals, with PBE0's charges and bond orders, in the DFT code (26 atoms): 332 s on 16 vCPUs (Intel Xeon).", "PBE0-D3(BJ) relaxations and vibrations, in the DFT code (13 atoms): 157 s on 8 vCPUs (AMD EPYC).", "single points in four functionals, with PBE0's charges and bond orders, in the DFT code (13 atoms): 82 s on 8 vCPUs (AMD EPYC).", "PBE0 single points without and with spin–orbit coupling, in the DFT code (26 atoms): 23 s on 8 vCPUs (AMD EPYC).", "CCSD(T) in a triple-zeta basis, and MP2 in a quadruple-zeta one, in the DFT code (26 atoms): 68 s on one H200.", "PBE0 single points without and with spin–orbit coupling, in the DFT code (13 atoms): 11 s on 4 vCPUs (AMD EPYC).", "CCSD(T) in a triple-zeta basis, and MP2 in a quadruple-zeta one, in the DFT code (13 atoms): 88 s on 16 vCPUs (Intel Xeon)."]}